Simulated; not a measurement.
{"formula": "Cu2ZrSe2S", "space_group": "C2/m", "property": "electronic permittivity and Born charges", "method": {"name": "HSE06 perturbation theory, with the ions held, on the structure from r²SCAN", "program": "dft", "known_error": "In our tests of HSE06 on 19 crystals without moments, the electronic permittivity was typically 2% from the measured one, and at worst 35% too low."}, "notes": ["The indices and the reflectance, at normal incidence, hold well below the gap and above the vibrations, and the polarisability is by Clausius and Mossotti's relation. A single permittivity is a mean over directions, and the single index and the reflectance follow from the mean electronic permittivity. The principal indices are listed lowest first, and the birefringence is their spread.", "Tensors have x along a and y in the plane of a and b, and a Born tensor is that of the atom at its site's listed position, with a row for each direction of the field. An element's sites are numbered in the structure's order.", "The structure's stability wasn't tested in HSE06.", "The remaining notes are on the crystal's structure and ground state.", "r²SCAN puts Cu's and Ag's filled d levels too high, so such a compound's gap is typically 0.6 to 1.1 eV too narrow, and can close."], "caution": "Some of these results are doubtful; see the notes after them.", "values": {"electronic_permittivity": 8.29, "refractive_index": 2.88, "principal_refractive_indices": [2.709, 2.88, 3.041], "birefringence": 0.332, "reflectance_below_the_gap": 0.235, "electronic_polarisability_Å3_per_formula_unit": 20.8, "electronic_permittivity_tensor": [[7.91, 0, 0.47], [0, 9.25, 0], [0.47, 0, 7.72]], "born_charges_e": [{"site": "Cu1", "mean": 0.37, "tensor": [[0.53, 0, 0.34], [0, 0.22, 0], [0.13, 0, 0.36]]}, {"site": "Cu2", "mean": 0.8, "tensor": [[0.55, 0, -0.07], [0, 0.99, 0], [0.08, 0, 0.87]]}, {"site": "Zr", "mean": 4.15, "tensor": [[3.53, 0, -0.05], [0, 5.75, 0], [-0.09, 0, 3.16]]}, {"site": "Se1", "mean": -2.3, "tensor": [[-1.91, 0, 0.22], [0, -2.85, 0], [0, 0, -2.13]]}, {"site": "Se2", "mean": -1.06, "tensor": [[-1.23, 0, 0.33], [0, -0.86, 0], [0.2, 0, -1.1]]}, {"site": "S", "mean": -1.97, "tensor": [[-1.48, 0, -0.77], [0, -3.26, 0], [-0.31, 0, -1.16]]}]}, "structure": {"cell": {"a": 18.924, "b": 3.849, "c": 6.81, "beta": 96.5}, "sites": [["Cu", "4i", 0.0419, 0, 0.1677], ["Cu", "4i", 0.2906, 0, 0.5628], ["Zr", "4i", 0.3558, 0, 0.9564], ["Se", "4i", 0.2459, 0, 0.2183], ["Se", "4i", 0.4182, 0, 0.6383], ["S", "4i", 0.083, 0, 0.8566]], "relaxed_in": "r²SCAN", "starting_structure": "a calculated one from the Open Quantum Materials Database"}, "ground_state": {"method": "r²SCAN", "program": "dft", "energy_above_hull_meV_per_atom": 0, "magnetic_order": "none"}, "notes_on_the_results": {"notes": ["Those differ slightly, which adds to the error of any difference between the runs, and can by itself fail a check.", "The field's first k-mesh was too coarse, so HSE06's response is from a finer one.", "Where the gap without exact exchange is narrow or closed, as it is here, HSE06's electronic permittivity can be far off."]}, "run_times": {"this_property": ["HSE06 single point (12 atoms, 36 k-points): 29 s on 16 vCPUs (Intel Xeon).", "HSE06 DFPT permittivity and Born charges with their ground state (12 atoms, 36 k-points): 24 min on 32 vCPUs (Intel Xeon).", "r²SCAN DFPT permittivity and Born charges with their ground state (12 atoms, 36 k-points): 82 s on 16 vCPUs (AMD EPYC).", "r²SCAN DFPT permittivity and Born charges with their ground state (12 atoms, 160 k-points, 640-point k-mesh for the density and further k-points of its own for the field's response): 2.9 min on 16 vCPUs (AMD EPYC).", "HSE06 DFPT permittivity and Born charges with their ground state (12 atoms, 135 k-points, further k-points of its own for the field's response): 13 min on 32 vCPUs (Intel Xeon).", "Together these used 21 vCPU-hours."]}}